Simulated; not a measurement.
{"formula": "Sr2ScReO6", "space_group": "P2_1/c", "property": "Bader charges", "method": {"name": "r²SCAN, with Bader's analysis of the density", "program": "our DFT code", "known_error": "In our tests on over 100 crystals, our DFT code's and VASP's mean charges of an element differed by 0.01 e in the median, and by about 0.3 e at most, in perchlorates, where our DFT code's match a calculation with all the electrons."}, "notes": ["A Bader charge is not an oxidation state: in a salt it's usually smaller, and in an alloy it also counts how the atoms share the space.", "Our own script averages the atoms' charges, and gives any maximum of the density on a bond between two like atoms of a non-metal or metalloid to those atoms.", "The values leave out spin–orbit coupling.", "The remaining notes are on the crystal's structure and ground state.", "The magnetic orders were compared without spin–orbit coupling, which is strong on Re, and can change which is lowest.", "r²SCAN can choose the wrong magnetic order, or give one to a crystal that really has none."], "caution": "The crystal's structure or ground state is in some doubt; see the notes after the results.", "values": {"mean_charges_e": {"Sr": 1.63, "Sc": 2.07, "Re": 2.57, "O": -1.31}, "mean_basin_volumes_Å3": {"Sr": 16.1, "Sc": 8.1, "Re": 10.0, "O": 13.0}}, "structure": {"cell": {"a": 5.703, "b": 5.668, "c": 9.771, "beta": 125.72}, "sites": [["Sr", "4e", 0.2457, 0.0107, 0.7501], ["Sc", "2a", 0, 0, 0], ["Re", "2d", 0.5, 0, 0.5], ["O", "4e", 0.2113, 0.2326, 0.4706], ["O", "4e", 0.3136, 0.0027, 0.2596], ["O", "4e", 0.2453, 0.7456, 0.4721]], "relaxed_in": "r²SCAN", "starting_structure": "a calculated one from the Open Quantum Materials Database"}, "ground_state": {"method": "r²SCAN", "program": "our DFT code", "energy_above_hull_meV_per_atom": 0, "magnetic_order": "antiferromagnetic"}, "notes_on_the_results": {"notes": ["The remaining notes are on the crystal's structure and ground state.", "In its magnetic order, a distortion shifts atoms by up to 0.01 Å, which is averaged out in the structure that is given.", "The ground state's band edges weren't searched for again with spin–orbit coupling, so its gap with that may be too wide.", "Without a U, the gap in r²SCAN of a compound with moments on an open d shell can be several times too narrow."]}, "run_times": {"this_property": ["Our DFT code, r²SCAN single point with Bader charges (80 atoms, 48 k-points, spin-polarised): 4.7 min on 16 vCPUs (AMD EPYC)."]}}